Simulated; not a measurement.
{"material": "hydrogenated amorphous silicon, with 10% H", "defect": "B in place of Si", "method": "These results are calculated by density functional theory, in the hybrid HSE06 unless a key names another functional. The film is modelled by 6 periodic cells, with no surface, which were chosen from 20 for a low energy, a wide gap and few dangling bonds. First learned NEP potentials quenched them from the melt at about 20 K/ps and a chosen density, with springs against gas molecules, and the learned PET-MAD-S 1.6 annealed those. r²SCAN then aged each by keeping whichever of over 100 local disturbances lowered it, and r²SCAN+rVV10 relaxed it to zero stress. Plain r²SCAN then relaxed its atoms once more. Each site is a random Si atom of a cell. The film only relaxes about the defect, and isn't melted or annealed with it, so an impurity that was there during growth may be bonded otherwise. A plane-wave PAW code relaxed each charge at fixed volume and spin, first in r²SCAN (500 eV) from distorted starts and from the neighbouring charges' structures, and then in HSE06 (450 eV) from the best of those, at Γ. Spin–orbit coupling and zero-point motion are left out. Charged cells have Kumagai and Oba's correction, and vertical levels that of Gake et al., both in our own code, with the film's dielectric constants from perturbation theory in r²SCAN, at Γ in one to three of its cells.", "known_error": "The cell's size and the search weren't tested for this film. In oxides and nitrides each moved a site's level in HSE06 by about 0.2 eV. Three of its six cells have a three-fold Si of their own, and HSE06 gaps about 0.35 eV narrower. A state with no unpaired electron may hold its pair away from any added defect.", "check_against_measurements": "Only one quantity was checked in this film. In HSE06, the U of the dangling bond that an H vacancy leaves was 0.15 eV, with a standard deviation of 0.24 over four sites, against about 0.3 from spin resonance.", "definitions": "A level is the Fermi level at which two relaxed charges are equal in energy, whatever barrier lies between them. A vertical level keeps the atoms of its first charge, and has no attraction between electron and hole. Each method's edges are its own highest filled and lowest empty levels of the same cell with nothing added. They can be tail states, and they and the film's own traps can lie on the miscoordinated atoms that a fast quench leaves. U is the level at which a charge gains an electron less that at which it loses one. It is given only at sites where every carrier is on or beside the defect, and the spin on the B changes in both steps with no bond between anions made or broken, so its mean needn't be the difference of the mean levels. A carrier counts as spread if under about half of it lies in a sphere of 15 atoms' volume. So small a cell can't hold a shallow, hydrogen-like state. A state with no unpaired electron is spin-restricted. Each method has its own state of each charge, which is the lowest that it found, except that one with a spread carrier has to be 0.7 eV lower to count, and one with a carrier trapped elsewhere 0.5 eV. Charges that weren't tried can be lower, as the film itself can trap further carriers. A bond is any contact within 0.45 Å of the covalent radii's sum that no third atom bridges at over 80°. Formation energies have the Fermi level at the method's own valence edge, and exchange atoms with α-rhombohedral B and Si. They leave out what the glass itself gained, where undoing the defect shows a gain. An atom's spin or share is that in its Voronoi cell.", "charges_tried": ["0", "−1"], "site": "5 of 6", "place_angstrom": [6.41, 9.03, 12.77], "bonds_of_the_Si_that_was_there_in_r2scan": "Si at 2.37, Si at 2.38, Si at 2.40, Si at 2.41 Å", "the_host_cells_atoms_by_number_of_bonds_in_r2scan": {"H": {"1": 12}, "Si": {"3": 1, "4": 106, "5": 1}}, "structure_before_relaxing_made_from_the_r2scan_host": {"lattice_angstrom": [[13.289, -0.41, 0.07], [-0.408, 13.061, -0.12], [0.064, -0.12, 13.459]], "positions_angstrom": {"H1": [0.92, 12.15, 8.33], "H2": [3.0, 4.21, 9.31], "H3": [9.63, 5.0, 11.78], "H4": [0.86, 3.6, 13.05], "H5": [11.74, 1.83, 8.93], "H6": [11.83, 2.05, 11.82], "H7": [0.77, 6.17, 9.59], "H8": [0.85, 1.48, 10.81], "H9": [3.33, 2.44, 10.05], "H10": [11.16, 5.35, 10.04], "H11": [0.35, 5.27, 11.83], "H12": [3.0, 11.36, 5.06], "Si13": [6.72, 2.69, 8.88], "Si14": [4.73, 8.45, 5.48], "Si15": [6.26, 8.57, 7.41], "Si16": [3.69, 9.03, 10.48], "Si17": [0.02, 11.87, 4.7], "Si18": [6.1, 4.91, 9.36], "Si19": [6.23, 1.63, 10.94], "Si20": [4.79, 6.2, 4.81], "Si21": [0.83, 7.3, 8.61], "Si22": [3.54, 5.22, 6.59], "Si23": [11.58, 8.38, 2.52], "Si24": [7.17, 3.0, 12.63], "Si25": [5.26, 10.06, 3.84], "Si26": [8.74, 13.06, 8.74], "Si27": [3.46, 10.77, 12.05], "Si28": [10.95, 6.82, 10.23], "Si29": [3.22, 6.07, 3.03], "Si30": [8.81, 0.18, 5.26], "Si31": [12.29, 11.23, 10.56], "Si32": [6.67, 10.44, 10.85], "Si33": [12.85, 6.5, 3.02], "Si34": [0.88, 10.17, 6.01], "Si35": [1.49, 0.6, 3.78], "Si36": [8.91, 6.66, 0.79], "Si37": [6.63, 12.68, 0.47], "Si38": [10.22, 11.22, 11.65], "Si39": [10.73, 11.73, 2.19], "Si40": [4.34, 8.36, 0.39], "Si41": [9.16, 11.24, 3.93], "Si42": [7.21, -0.37, 11.72], "Si43": [2.29, 8.46, 5.32], "Si44": [10.36, 1.97, 12.1], "Si45": [12.63, 10.41, 2.84], "Si46": [1.47, 3.21, 0.82], "Si47": [1.68, 7.84, 3.13], "Si48": [12.64, 4.8, 1.45], "Si49": [10.46, 1.79, 8.16], "Si50": [3.73, 0.52, 3.23], "Si51": [3.94, 1.64, 11.14], "Si52": [1.34, 1.83, 5.82], "Si53": [9.91, 9.66, 5.52], "Si54": [3.87, 5.36, 8.93], "Si55": [11.21, 6.06, 4.71], "Si56": [7.3, 2.13, 5.04], "Si57": [7.43, 6.67, 8.42], "Si58": [10.15, 4.23, 3.78], "Si59": [1.07, 12.78, 13.44], "Si60": [2.14, 4.02, 2.91], "Si61": [1.38, 10.47, 13.14], "Si62": [9.88, 2.32, 0.93], "Si63": [3.85, 10.07, 1.95], "Si64": [11.53, 2.36, 4.1], "Si65": [3.88, 11.75, 8.45], "Si66": [1.11, 0.07, 11.23], "Si67": [1.47, 9.9, 1.92], "Si68": [2.67, 6.75, 12.96], "Si69": [8.0, 10.04, 6.81], "Si70": [10.86, 1.13, 5.97], "Si71": [11.23, 5.61, 7.04], "Si72": [4.52, 11.75, 0.45], "Si73": [7.94, 7.35, 2.86], "Si74": [1.57, 9.24, 9.6], "Si75": [4.06, 2.77, 3.67], "Si76": [8.72, 7.47, 10.32], "Si77": [8.95, 5.13, 7.34], "Si78": [5.8, 5.7, 11.53], "Si79": [3.56, 2.59, -0.17], "Si80": [3.58, 2.92, 6.02], "Si81": [7.44, 9.78, 2.98], "Si82": [0.07, 9.74, 11.33], "Si83": [12.12, 7.52, 12.15], "Si84": [11.76, 11.26, 8.22], "Si85": [5.45, -0.22, 6.87], "Si86": [4.28, 12.04, 4.65], "Si87": [9.88, -2.17, 8.56], "Si88": [1.74, 10.95, 7.99], "Si89": [2.93, 12.52, 10.54], "Si90": [6.81, 5.42, 3.86], "Si91": [7.3, 12.29, 6.99], "Si92": [4.3, 6.09, 1.0], "Si93": [11.44, 1.03, 2.16], "Si94": [9.89, 7.86, 4.07], "Si95": [8.94, 3.41, 8.92], "Si96": [5.25, 9.93, 9.06], "Si97": [8.31, 4.24, 5.24], "Si98": [0.28, 6.27, 12.95], "Si99": [5.25, 4.21, 13.22], "Si100": [12.75, -0.21, 6.55], "Si101": [5.68, 2.06, 6.81], "Si102": [0.4, 3.54, 4.52], "Si103": [11.95, 9.39, 6.87], "Si104": [9.93, 10.44, 13.8], "Si105": [0.44, 1.27, 1.67], "Si106": [10.6, 8.31, 0.42], "Si107": [13.11, 4.97, 5.88], "Si108": [7.58, 10.55, 0.78], "Si109": [11.93, 7.47, 8.2], "Si110": [9.4, 0.06, 11.2], "Si111": [1.64, 6.59, 6.55], "Si112": [3.82, 6.79, 10.9], "Si113": [7.54, 1.91, 1.18], "Si114": [6.37, 3.11, 3.04], "Si115": [9.05, 3.71, 11.31], "Si116": [8.88, 9.81, 10.37], "Si117": [3.58, 0.5, 0.88], "Si118": [10.24, 4.65, 1.44], "Si119": [7.58, 7.01, 12.36], "B120": [6.41, 9.03, 12.77]}}, "gap_in_hse06_ev": 1.29, "gap_in_r2scan_ev": 0.9, "levels": [{"charges": "0/−1", "above_valence_edge_in_hse06_ev": 0.46, "below_conduction_edge_in_hse06_ev": 0.83, "above_valence_edge_in_r2scan_ev": 0.31, "notes_on_hse06": ["Here a carrier lies mainly on the film's atoms beyond the defect's first neighbours at charge 0, in a trap that the film has anyway or that the defect made."]}], "states_in_hse06": [{"charge": "0", "unpaired_electrons": 1, "carriers": "some trapped elsewhere in the film", "lowest_of_the_charges_tried_at_fermi_levels": "below 0.46 eV", "formation_energy_in_r2scan_ev": 0.97, "bonds_of_the_added_B": "Si at 2.09, Si at 2.10, Si at 2.10, Si at 2.13 Å", "atoms_with_most_spin": [{"atom": "Si48", "spin": 0.49, "from_the_added_atom_angstrom": 7.6, "bonds": "Si at 2.31, Si at 2.38, Si at 2.39 Å"}], "unpaired_electrons_tried_in_either_method": [1], "starts": {"HSE06": 3, "r²SCAN": 12}, "largest_force_ev_per_angstrom": 0.009, "relaxed_positions_of_atoms_that_moved_over_0.15_angstrom": {"H4": [0.69, 3.72, 13.41], "Si32": [6.65, 10.27, 11.1], "Si33": [12.89, 6.49, 3.19], "Si40": [4.61, 8.46, 0.28], "Si48": [12.49, 5.1, 1.39], "Si68": [2.74, 6.89, 12.98], "Si108": [7.49, 10.38, 0.63], "Si119": [7.45, 7.24, 12.39]}}, {"charge": "−1", "unpaired_electrons": 0, "lowest_of_the_charges_tried_at_fermi_levels": "above 0.46 eV", "formation_energy_in_r2scan_ev": 1.28, "correction_included_in_hse06_ev": 0.15, "bonds_of_the_added_B": "Si at 2.09, Si at 2.10, Si at 2.10, Si at 2.14 Å", "unpaired_electrons_tried_in_either_method": [0], "starts": {"HSE06": 1, "r²SCAN": 10}, "largest_force_ev_per_angstrom": 0.035, "relaxed_positions_of_atoms_that_moved_over_0.15_angstrom": {"Si32": [6.66, 10.27, 11.1], "Si40": [4.61, 8.44, 0.28], "Si107": [13.13, 5.09, 5.72], "Si108": [7.49, 10.38, 0.63], "Si119": [7.45, 7.24, 12.4]}}], "converged_relaxations_on_16_vcpus": {"HSE06": {"count": 4, "median_seconds": 269, "longest_seconds": 344}, "r²SCAN": {"count": 22, "median_seconds": 27, "longest_seconds": 61}}}